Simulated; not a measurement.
{"series": "Mo(N(CH3)2)2*, on the clean faces of conductors", "what_changes": "the face", "about": "These values are gathered from the members' own records, and the series may have further members that aren't given here. A pair of members is compared in the methods that have both. The methods disagree on it if two put it in opposite orders, each by more than any stated margin, and it's otherwise too close to tell if one is within that margin. Signs are counted likewise. A percentage is null where the mean size is within the margin. Agreement between methods doesn't show that they're right.", "quantities": [{"quantity": "the energy of Mo(solid) + 4 CH4(g) + 2 NH3(g) → Mo(N(CH3)2)2* + 5 H2(g), in eV", "methods_and_checks": ["Plane-wave PAW DFT. rev-vdW-DF2 made the structures and vibrations, from starts that learned potentials proposed, and r²SCAN+rVV10, optB88-vdW and RPBE are single points on those structures. optB88-vdW is close kin to rev-vdW-DF2, so their agreement shows little, and RPBE has no dispersion, so it binds large fragments too weakly. A star marks what is adsorbed. Each fragment is alone in its cell on a clean face, where a film that grows is crowded and rough. Energies are electronic, with no zero-point energy unless they say so. Against 9 binding energies of H, O and small molecules on Ru, Rh and Ir, derived from measurements, the mean absolute error was 0.33 eV (29% of the mean size) in rev-vdW-DF2, 0.49 (43%) in r²SCAN+rVV10, 0.33 (29%) in optB88-vdW and 0.29 (25%) in RPBE. In rev-vdW-DF2, all of them were too strong. RPBE's error is mostly that of NH₃ and two alkanes, which it binds too weakly or not at all. In rev-vdW-DF2, 7 differences between them of over 0.2 eV (0.61 on average) were 25% off, and 100% had the right sign. So rev-vdW-DF2 missed our pass mark (0.2 eV and 25%, with differences under 50% off and 85% right in sign). Trends between faces are barely tested. No measured case had a halogen, a precursor or a large ligand, or was on Mo or a compound. In all 26 whole reactions that were checked against tabulated enthalpies (of metal halides, carbonyls and RuO₄), all four methods put the way from the gaseous precursor to the film too far uphill, by a mean 1.6 to 1.9 eV a molecule (47% to 57% of the mean size). Their spread doesn't show this error, and how it's shared among the steps is unknown."], "members": [{"member": "Mo(110)", "rev-vdW-DF2": 1.75, "r²SCAN+rVV10": 2.07, "optB88-vdW": 1.53, "RPBE": 4.09}, {"member": "Mo(111)", "rev-vdW-DF2": 0.95, "r²SCAN+rVV10": 1.18, "optB88-vdW": 0.79, "RPBE": 3.08}, {"member": "Mo(321)", "rev-vdW-DF2": 1.36, "r²SCAN+rVV10": 1.61, "optB88-vdW": 1.22, "RPBE": 3.84}, {"member": "Mo₃Si(110)", "rev-vdW-DF2": 2.35, "r²SCAN+rVV10": 2.78, "optB88-vdW": 2.22, "RPBE": 4.6}, {"member": "Mo₅Si₃(110)", "rev-vdW-DF2": 2.81, "r²SCAN+rVV10": 3.17, "optB88-vdW": 2.68, "RPBE": 4.98}, {"member": "hexagonal MoSi₂(10-11)", "rev-vdW-DF2": 2.48, "r²SCAN+rVV10": 2.82, "optB88-vdW": 2.31, "RPBE": 4.62}, {"member": "tetragonal MoSi₂(110)", "rev-vdW-DF2": 2.46, "r²SCAN+rVV10": 2.94, "optB88-vdW": 2.27, "RPBE": 4.82}, {"member": "tetragonal MoSi₂(112)", "rev-vdW-DF2": 1.38, "r²SCAN+rVV10": 1.56, "optB88-vdW": 1.25, "RPBE": 3.37}, {"member": "β-Mo₂N(001)", "rev-vdW-DF2": 2.16, "r²SCAN+rVV10": 2.45, "optB88-vdW": 1.87, "RPBE": 4.81}], "agreement": {"margin": 0.05, "all methods but RPBE": {"on_each_member's_sign": {"agree": 9, "disagree": 0}, "on_each_pair's_order": {"agree": 32, "disagree": 0, "too_close_to_tell": 4}}, "all methods": {"on_each_member's_sign": {"agree": 9, "disagree": 0}, "on_each_pair's_order": {"agree": 29, "disagree": 2, "too_close_to_tell": 5}}, "r²SCAN+rVV10 against rev-vdW-DF2": {"on_each_member's_sign": {"agree": 9, "disagree": 0}, "on_each_pair's_order": {"agree": 33, "disagree": 0, "too_close_to_tell": 3}, "mean_difference": 0.32, "mean_absolute_difference_as_percent_of_the_mean_size": 16.3, "mean_absolute_difference_in_changes_between_members_as_percent_of_their_mean_size": 15.3}, "optB88-vdW against rev-vdW-DF2": {"on_each_member's_sign": {"agree": 9, "disagree": 0}, "on_each_pair's_order": {"agree": 33, "disagree": 0, "too_close_to_tell": 3}, "mean_difference": -0.173, "mean_absolute_difference_as_percent_of_the_mean_size": 8.8, "mean_absolute_difference_in_changes_between_members_as_percent_of_their_mean_size": 7.8}, "RPBE against rev-vdW-DF2": {"on_each_member's_sign": {"agree": 9, "disagree": 0}, "on_each_pair's_order": {"agree": 30, "disagree": 2, "too_close_to_tell": 4}, "mean_difference": 2.28, "mean_absolute_difference_as_percent_of_the_mean_size": 115.9, "mean_absolute_difference_in_changes_between_members_as_percent_of_their_mean_size": 31.7}}}]}